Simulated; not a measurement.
{"formula": "Cs4ScNp3S8", "space_group": "R-3m", "property": "magnetic ordering temperature, exchange couplings and magnons", "method": {"name": "r²SCAN+rVV10 fit to collinear orders' energies, with a classical Monte Carlo", "program": "The DFT code and UppASD 6.0.2", "known_error": "Our tests had too few crystals with such spins to give its error."}, "notes": ["These values belong to the calculated collinear order, which may well not be the real one, and another order would have others.", "The couplings are from the energies of collinear orders, with the relaxed crystal held. 11 runs were made, in cells of up to 32 atoms. The k-meshes have 24 to 50 points.", "The Curie–Weiss temperature is much rougher than an ordering temperature, and can have the wrong sign where couplings compete.", "With the same couplings, quantum spins S would have mean-field and Curie–Weiss temperatures (S + 1)/S times as large as these classical ones.", "The remaining notes are on the crystal's structure and ground state.", "A partly filled 5f shell has several states in r²SCAN, and a calculation can end in one that is up to 0.1 eV per atom above the lowest, with another gap and another ranking of the magnetic orders.", "The ground state's moments on neptunium are the spins alone, without the orbital moments that spin–orbit coupling brings. The real moments on neptunium, and their order, may be quite different, or they may vanish.", "r²SCAN puts the filled 5f levels of neptunium too high and the empty ones too low, so the real gap may be much wider than r²SCAN's.", "With spin–orbit coupling a gap in r²SCAN+rVV10 is usually too narrow, so it needn't be nearer the real one than the gap without.", "r²SCAN+rVV10 can choose the wrong magnetic order, or give one to a crystal that really has none."], "caution": "Some of these results are doubtful; see the notes after them.", "structure": {"cell": {"a": 8.208, "c": 23.984}, "sites": [["Cs", "3a", 0, 0, 0], ["Cs", "9e", 0.5, 0, 0], ["Sc", "3b", 0, 0, 0.5], ["Np", "9d", 0.5, 0, 0.5], ["S", "6c", 0, 0, 0.229], ["S", "18h", 0.1583, 0.8417, 0.5601]], "relaxed_in": "r²SCAN+rVV10", "starting_structure": "a calculated one from the Alexandria database"}, "values": {"curie_temperature_K": null}, "ground_state": {"method": "r²SCAN+rVV10", "program": "dft", "energy_above_hull_meV_per_atom": 13, "magnetic_order": "ferromagnetic", "kind_of_order_is_decided_in_this_method": false}, "notes_on_the_results": {"notes": ["The fit is too poor for any of the figures below to be given as a value. Such a misfit comes from couplings of more than two spins, from orbitals that are filled differently in different orders, or from longer couplings than could be fitted.", "They are fitted to E = −Σ J e·e over pairs of unit vectors, so a positive J favours parallel spins. There are 5 couplings, out to 8.3 Å, which take in those of longer bonds. Of the couplings, 3 are too small to tell from none, and taken as none. The fit misses the energies by 1.9 meV per spin, where those energies span 19 meV per spin. The spins are Np 4.0 μB, by the orders' net moments. Spin–orbit coupling is left out, and the functional describes the f moments of Np badly, so what follows may be far from the truth.", "The chief couplings in meV, each with the first atom's number of such neighbours: Np–Np +2.99 (4 at 4.10 Å), +3.40 (4 at 7.11 Å).", "All of one atom's couplings add up to: Np +25.5 meV.", "In the model this order is stable against every small turn, so no spiral, canting or other order lies lower.", "In a classical Monte Carlo (UppASD) it orders at 57 K, against 99 K in mean field. In one direction its order has next to no stiffness, since its layers or chains are hardly coupled or since couplings cancel, and a lone layer or chain of such spins never quite orders. So the Monte Carlo's figure is only an estimate: the temperature at which the order spreads across the finite sample that was simulated, or across one of its layers. Whether and where the real crystal orders would depend on its anisotropy and on quantum fluctuations, which are left out. The Curie–Weiss temperature is +99 K for these classical spins.", "Magnons, by UppASD's linear spin-wave theory without anisotropy: their band is 19 meV wide, and some spins twist almost freely, at least in one direction, so no stiffness is given for the long waves.", "The remaining notes are on the crystal's structure and ground state.", "The magnetic order is undecided, since the lowest states are too close to rank with confidence.", "The gap depends on the order: in r²SCAN+rVV10 and on the same k-points, another state, with opposed spins and no net moment, has a gap that is 0.12 eV wider."]}, "run_times": {"this_property": ["r²SCAN+rVV10 single point, 11 runs (spin-polarised): from 96 s (32 atoms, 25 k-points) to 45 min (32 atoms, 24 k-points) on 16 vCPUs, summing to 3.4 h.", "UppASD, classical Heisenberg Monte Carlo temperature scan with the model's ground state and spin waves (3 spins and 12 couplings per cell, supercells of some thousands of spins): 27 s on 16 vCPUs (AMD EPYC).", "Together these used 54 vCPU-hours."]}}